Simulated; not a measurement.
{"formula": "Mg17RhZn11", "space_group": "Cm", "property": "electric field gradients and quadrupole couplings", "method": {"name": "r²SCAN", "program": "dft", "known_error": "In our tests on 74 crystals, 83 quadrupole couplings of various elements lay typically 10% from the measured ones, and within 25% four times in five, though small ones can be far off."}, "caution": "Some of these results are doubtful; see the notes after them.", "structure": {"cell": {"a": 10.133, "b": 14.35, "c": 8.742, "beta": 124.97}, "sites": [["Mg", "2a", 0, 0, 0], ["Mg", "2a", -0.0074, 0, 0.3724], ["Mg", "2a", 0.3219, 0, 0.0669], ["Mg", "2a", 0.3355, 0, 0.7233], ["Mg", "2a", 0.7271, 0, 0.4251], ["Mg", "4b", 0.0041, 0.3338, 0.7219], ["Mg", "4b", 0.124, 0.1994, 0.0334], ["Mg", "4b", 0.2835, 0.362, 0.7149], ["Mg", "4b", 0.319, 0.2999, 0.4058], ["Mg", "4b", 0.3675, 0.3476, 0.1008], ["Mg", "4b", 0.4879, 0.1622, 0.309], ["Rh", "2a", 0.6871, 0, 0.8917], ["Zn", "2a", 0.5164, 0, 0.5373], ["Zn", "4b", 0.0958, 0.4083, 0.077], ["Zn", "4b", 0.0548, 0.0899, 0.7156], ["Zn", "4b", 0.1508, 0.1817, 0.5309], ["Zn", "4b", 0.2395, 0.0924, 0.3488], ["Zn", "4b", 0.3284, 0.1837, 0.9011]], "relaxed_in": "r²SCAN", "starting_structure": "a calculated one from the Alexandria database"}, "values": {"sites": null}, "ground_state": {"method": "r²SCAN", "program": "dft", "energy_above_hull_meV_per_atom": 29, "magnetic_order": "none"}, "notes_on_the_results": {"notes": ["The gradients are for atoms at rest. Vzz is the tensor's principal value of largest size, in 10²¹ V/m², and η its asymmetry. C_Q is the size of eQVzz/h, for ⁶⁷Zn, which has spin 5/2 and Q = +122 mb (Stone, IAEA, INDC(NDS)-0833, 2021). A site's number counts its element's sites in the structure's order. None is given as a value, since a gradient at Zn didn't settle.", "At Zn1, Vzz = −4.11 towards a neighbouring Rh and η = 0.12, so ⁶⁷Zn has C_Q = 12.1 MHz and its highest NQR line at 3.62 MHz.", "At Zn2, Vzz = −3.73 towards a neighbouring Rh and η = 0.09, so ⁶⁷Zn has C_Q = 11.0 MHz and its highest NQR line at 3.30 MHz.", "At Zn3, Vzz = −0.74 at 77° to its shortest bond (to Zn) and η = 0.09, so ⁶⁷Zn has C_Q = 2.18 MHz and its highest NQR line at 0.652 MHz. A coarser mesh of k-points changes it by 17%.", "The gradient at Zn4 didn't settle, since its Vzz of about +0.44 changes by 0.11 on a coarser mesh of k-points.", "The gradient at Zn5 didn't settle, since its Vzz of about +0.60 changes by 0.15 on a coarser mesh of k-points.", "At Zn6, Vzz = −0.72 at 73° to its shortest bond (to Zn) and η = 0.30, so ⁶⁷Zn has C_Q = 2.13 MHz and its highest NQR line at 0.627 MHz. A coarser mesh of k-points changes it by 14%.", "Vzz at other sites: Mg1 −1.04 (with η = 0.81, so of unsure sign), Mg2 +0.60, Mg3 +0.62, Mg4 −0.75, Mg5 −0.50, Mg6 +1.12 (with η = 0.96, so of unsure sign), Mg7 +0.55, Mg8 −0.76, Mg9 +0.36 (with η = 0.97, so of unsure sign), Mg10 −0.97, Mg11 +0.48, Rh +1.39.", "At another element's site that isn't called unsure, a coarser mesh of k-points may change the gradient by up to a quarter, or by 0.04 × 10²¹ V/m² where it is small.", "The remaining notes are on the crystal's structure and ground state.", "The crystal's relaxation moved far from the starting structure."]}, "run_times": {"this_property": ["r²SCAN single point with electric field gradients, 2 runs (29 atoms): 51 s (96 k-points) and 61 s (192 k-points) on 16 vCPUs (Intel Xeon)."]}}